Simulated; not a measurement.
{"formula": "Na2PuTiTe4", "space_group": "P2/m", "property": "a calculation that gave no result", "of": {"calculation": "relaxation and ground state"}, "method": {"name": "r²SCAN+rVV10", "program": "dft"}, "structure": {"left_out_as_possibly_compressed": true, "relaxed_in": null, "starting_structure": "a calculated one from the Alexandria database"}, "notes_on_the_results": {"notes": ["It was stopped before it finished."]}, "run_times": {"relaxation_and_ground_state": ["The learned potential PET-OMat, first guess at the structure, which DFT may not use (8 atoms): 11 s on 4 vCPUs (AMD EPYC).", "r²SCAN+rVV10 single point (8 atoms, 36 k-points, spin-polarised): 2.1 min on 4 vCPUs (Intel Xeon).", "r²SCAN+rVV10 single point, 17 runs (spin-polarised): from 33 s (8 atoms, 144 k-points, light settings) to 16 min (8 atoms, 420 k-points) on 16 vCPUs, summing to 78 min.", "r²SCAN+rVV10 single point, 9 runs (spin-polarised): from 11 min (32 atoms, 36 k-points, light settings) to 4.4 h (32 atoms, 120 k-points) on 32 vCPUs (Intel Xeon), summing to 13 h.", "r²SCAN+rVV10 relaxation, 7 runs (spin-polarised): from 2.2 min (8 atoms, 168 k-points, 2 steps) to 26 min (16 atoms, 40 k-points, 5 steps) on 16 vCPUs, summing to 59 min.", "r²SCAN+rVV10 relaxation, 5 runs (spin-polarised): from 18 min (16 atoms, 240 k-points, 3 steps) to 2.4 h (32 atoms, 24 k-points, 8 steps) on 32 vCPUs (Intel Xeon), summing to 7.5 h.", "r²SCAN+rVV10 relaxation, with its SCF unconverged, 7 runs (spin-polarised): from 4.4 min (16 atoms, 40 k-points) to 77 min (32 atoms, 120 k-points) on 16 vCPUs, summing to 2.5 h.", "r²SCAN+rVV10 single point, with its SCF unconverged, 7 runs (spin-polarised): from 11 min (16 atoms, 240 k-points) to 87 min (32 atoms, 120 k-points) on 16 vCPUs, summing to 3.7 h.", "r²SCAN+rVV10 relaxation, unfinished (32 atoms, 48 k-points, spin-polarised): 5.0 h on 32 vCPUs (Intel Xeon).", "Together these used 955 vCPU-hours."]}}